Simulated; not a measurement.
{"formula": "Ba3Cr2O6", "space_group": "R-3c", "property": "effective masses", "method": {"name": "r²SCAN+U without spin–orbit coupling or phonons, as the bare bands' conductivity masses, averaged over each edge's carriers at 300 K", "program": "The DFT code and BoltzTraP2 26.3.1"}, "notes": ["A carrier's mass is the harmonic mean over directions.", "The distance to the next band is the least at one k-point, among the states within 0.1 eV of the edge.", "A density-of-states mass is that of one band with both spins which would hold as many carriers.", "The moments are held in their order, which a real crystal may have lost at 300 K. Another order, even of nearly the same energy, can halve or double a heavy mass.", "These masses can depend strongly on the U, and with the same U two codes differed by a quarter in one of our tests. Real carriers in such a crystal may hop as small polarons, which are left out.", "Coordinates of k are in the reciprocal axes of the conventional cell.", "The remaining notes are on the crystal's structure and ground state.", "In our tests on oxides, the gap in r²SCAN with a U missed measured ones by 0.5 eV on average, and was about as often too wide as too narrow.", "r²SCAN+U can choose the wrong magnetic order, or give one to a crystal that really has none."], "caution": "Some of these results are doubtful; see the notes after them.", "values": {"electron_mass_mₑ": 3.5, "electron_masses_by_direction_mₑ": {"in the ab plane": 5.2, "along c": 2.1}, "electron_density_of_states_mass_mₑ": 6.2, "effective_density_of_conduction_states_at_300_K_per_cm3": 3.9e+20, "conduction_bottom_at": "zone-boundary point k = (0, 1, 0.5)", "distance_to_the_next_conduction_band_of_its_spin_eV": 0.0, "distance_to_the_conduction_bottom_of_the_other_spin_eV": 0.49, "hole_mass_mₑ": 8.6, "hole_masses_by_direction_mₑ": {"in the ab plane": 28, "along c": 3.6}, "hole_density_of_states_mass_mₑ": 15, "effective_density_of_valence_states_at_300_K_per_cm3": 1.4e+21, "valence_top_at": "near k = (0, 0, 1.13)", "distance_to_the_next_valence_band_of_its_spin_eV": 0.0, "distance_to_the_valence_top_of_the_other_spin_eV": 0.02}, "structure": {"cell": {"a": 10.179, "c": 10.856}, "sites": [["Ba", "18e", 0.3667, 0, 0.25], ["Cr", "6a", 0, 0, 0.25], ["Cr", "6b", 0, 0, 0], ["O", "36f", 0.0297, 0.1625, 0.3798]], "relaxed_in": "r²SCAN+U (U = 1 eV on Cr)", "starting_structure": "a guess, made by putting other elements into another crystal's structure, and relaxing or resizing it with learned potentials"}, "ground_state": {"method": "r²SCAN+U", "program": "dft", "energy_above_hull_meV_per_atom": 0, "magnetic_order": "ferrimagnetic"}, "notes_on_the_results": {"notes": ["Four bands of one spin meet at the conduction bottom, to within 5 meV.", "HSE06 puts the valence top at Γ, so the holes' masses may differ from these."], "on_the_method": {"known_error": "We have no test on magnets or on bands as narrow as its electrons' and holes', whose masses depend strongly on the functional and the U, and whose real carriers often hop as small polarons."}}, "run_times": {"this_property": ["r²SCAN+U single point with band energies, 7 runs (22 atoms, 128 k-points, spin-polarised): from 16 s (bands at 28 k-points) to 70 s (bands at 320 k-points) on 16 vCPUs (AMD EPYC), summing to 4.4 min.", "BoltzTraP2, band interpolation and Boltzmann transport (22 atoms, 15 bands, 446 irreducible k-points): 14 s on 4 vCPUs (AMD EPYC).", "Together these used 71 vCPU-minutes."]}}